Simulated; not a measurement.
{"reaction": "SiF4 + NH3 → SiF3(NH2) + HF", "what": "Exchange of F in silicon tetrafluoride with NH3, in the gas", "ligands": {"NH2": "amido"}, "about": "Each species is calculated as one uncharged molecule in vacuum, in its lowest form found, whatever its form in a real solid, liquid or vapour. Molecules are chosen to fill series, and some have never been made.", "series": ["Exchange of F in MF4 with NH3, in the gas", "Exchange of X in SiX4 with NH3, in the gas", "Exchange of F in SiF4 with a co-reactant, in the gas"], "method": {"program": "The DFT code, in Gaussian basis sets, with all electrons and scalar relativity (X2C).", "structures": "Shapes, conformers and spins were searched with the learned potential OrbMol-v2. The lowest few of each spin were then relaxed in PBE0-D3(BJ), which also gave the harmonic vibrations. That used x2c-TZVPPall on C and H, and the energies' basis on other atoms.", "energies": "Single points on those structures, each with a search for lower electronic states, in x2c-TZVPPall (quadruple zeta from K on) with added diffuse functions, and with no counterpoise correction. Open shells are unrestricted, and so is a singlet where that lowers it. Each species has the spin that is lowest in ωB97M-V, which is the main method. ωB97M(2) is a double hybrid.", "CCSD(T)": "On restricted Hartree–Fock orbitals, in x2c-TZVPPall, plus MP2's change on going to x2c-QZVPPall with added diffuse functions. Hf to Hg instead have cc-pwCVTZ-PP and cc-pwCVQZ-PP, with core potentials. The valence is correlated, with any shells just under it, and the rest is frozen. It isn't extrapolated to a complete basis.", "thermal_terms": "An ideal gas at 1 bar, of rigid rotors with PBE0-D3(BJ)'s unscaled harmonic vibrations. The entropy of modes under about 100 cm⁻¹ is damped by Grimme's formula. Only one conformer counts, so entropies and free energies of floppy molecules are rough. All the methods share these terms, and the spin–orbit shift.", "charges_and_bond_orders": "Intrinsic charges and spin populations come from the DFT code's own form of intrinsic atomic orbitals, and bond orders are Wiberg–Mayer indices in similar orbitals.", "spin_orbit_coupling": "Only degenerate radicals' first-order lowering is counted, from their PBE0 orbitals, or for a free atom from the DFT code's built-in PBE atom."}, "check_against_measurements": "On 30 measured exchange enthalpies (nearly all the mean, per ligand, of replacing all of a centre's halides, methyls or hydrides with HF or water), ωB97M-V is off by a mean of 5 kJ/mol (11%), and passes the marks that were set beforehand. Its changes between like molecules are 19% off, and 58 of the 58 clear ones have the right sign. The other methods' mean errors are PBE0-D3(BJ) 15% on 32, r²SCAN-D4 10% on 32, ωB97M(2) 9.7%, CCSD(T) 7.6%. Cases that the two ωB97M functionals were probably fitted to don't count for those.", "check_of_the_search": "Of 139 random reactions that were searched again, with 2.5 times the effort and other random starts, 0 of 263 species and 2 of 32 saddles came out over 4 kJ/mol lower. The largest fall in a barrier was 41 kJ/mol (13%). The reaction enthalpies moved by a mean of 0.1 kJ/mol (0.04%). That leaves out 1 whose repeat hadn't ended.", "products_less_reactants": {"enthalpy_at_298_K_kJ_per_mol": {"ωB97M-V": 63.4, "PBE0-D3(BJ)": 59.8, "r²SCAN-D4": 69.1, "ωB97M(2)": 64.9, "CCSD(T)": 68.6}, "agreement": "The 5 values agree on its sign. They span 9 kJ/mol, or 15% of ωB97M-V's.", "its_parts_kJ_per_mol": {"ωB97M-V electronic energy": 67.3, "spin–orbit shift": 0.0, "PBE0-D3(BJ) zero-point energy": -5.9, "heating to 298 K": 2.0}, "PBE0-D3(BJ)_entropy_at_298_K_J_per_mol_K": 23, "ωB97M-V_Gibbs_energy_at_1_bar_kJ_per_mol": {"298 K": 57, "500 K": 52, "700 K": 46}, "D3(BJ)_dispersion's_part_of_PBE0's_value_kJ_per_mol": -2.4}, "barrier": {"path": "One step, in the reactant's spin, in which one molecule of the co-reactant binds to the centre, and passes a hydrogen to the leaving ligand's donor atom. No other mechanism was searched, and one may be faster. Any complex of the two reactants isn't calculated here. Where a Lewis acid meets a base such as NH3 or H2O, the barrier from their complex can be higher by 100 kJ/mol or more.", "search": "It's the lowest found in 16 tries with the learned potential OrbMol-v2, refined in PBE0-D3(BJ). It was followed downhill to both sides in PBE0-D3(BJ) too.", "check_against_measurements": "This kind of step is unchecked, as the check had no such case. A check on 9 measured activation energies (of β-hydride elimination from alkyls of B, Al and Ga, and of the decay of SiH4, Si2H6 and GeH4) missed its marks, as only 5 gave a saddle in PBE0. With ωB97M-V added for such saddles, 9 of the same cases give one, and ωB97M-V is off by a mean of 10 kJ/mol (6.3%), and most on Si2H6, whose saddle lies under its products. Its changes between like molecules are 83% off, and too few are clear for a verdict.", "from_the_separate_reactants_to_the_saddle_without_tunnelling": {"enthalpy_at_298_K_kJ_per_mol": {"ωB97M-V": 100.3, "PBE0-D3(BJ)": 92.0, "r²SCAN-D4": 92.1, "ωB97M(2)": 107.2, "CCSD(T)": 116.5}, "agreement": "The 5 values agree on its sign. They span 24 kJ/mol, or 24% of ωB97M-V's.", "its_parts_kJ_per_mol": {"ωB97M-V electronic energy": 106.6, "spin–orbit shift": 0.0, "PBE0-D3(BJ) zero-point energy": -0.9, "heating to 298 K": -5.3}, "PBE0-D3(BJ)_entropy_at_298_K_J_per_mol_K": -137, "ωB97M-V_Gibbs_energy_at_1_bar_kJ_per_mol": {"298 K": 141, "500 K": 169, "700 K": 197}, "D3(BJ)_dispersion's_part_of_PBE0's_value_kJ_per_mol": -6.6}, "saddle_in_PBE0-D3(BJ)": {"imaginary_wavenumber_cm⁻¹": 741, "breaking": [{"bond": "N–H", "length_Å": 1.279, "order": 0.44}, {"bond": "Si–F", "length_Å": 2.072, "order": 0.24}], "forming": [{"bond": "F–H", "length_Å": 1.14, "order": 0.37}, {"bond": "Si–N", "length_Å": 1.799, "order": 0.65}], "moving_hydrogen's_intrinsic_charge_e": 0.41, "centre's_intrinsic_charge_e": 2.02, "atoms_Å": "Si 0.000 0.000 0.000; F -0.681 -1.444 -0.106; F -1.180 0.904 -0.512; F 0.394 0.012 1.522; F 1.114 1.745 -0.097; N 1.364 -0.221 -1.153; H 1.593 0.987 -0.800; H 2.033 -0.931 -0.881; H 1.082 -0.391 -2.110"}}, "rates": {"method": "Transition-state theory for this one path, with no tunnelling or recrossing, for a free precursor molecule in 100 Pa of the co-reactant. It's capped where the step or its reverse would outrun the collisions of hard spheres 5 Å across. Where the two bind by over about 90 kJ/mol, most of the precursor can be held as their complex, and reacts more slowly than this. It's the forward rate alone, in the high-pressure limit, so a small molecule at a reactor's pressure can be far slower, and a surface far faster. The rates aren't checked against measurements, and an error of 10 kJ/mol changes one 8-fold at 300 °C. The methods share their entropies, whose error can be tenfold too, and isn't in the spread.", "200 °C": {"log10_of_the_rate_per_s": {"ωB97M-V": -8.3, "PBE0-D3(BJ)": -7.4, "r²SCAN-D4": -7.4, "ωB97M(2)": -9.1, "CCSD(T)": -10.1}, "spread_across_methods_in_powers_of_ten": 2.7, "in_ωB97M-V": {"set_by": "the saddle", "ΔH_kJ_per_mol": 101, "log10_of_the_prefactor_of_exp(−ΔH/RT)_per_s": 2.8}}, "300 °C": {"log10_of_the_rate_per_s": {"ωB97M-V": -6.3, "PBE0-D3(BJ)": -5.5, "r²SCAN-D4": -5.5, "ωB97M(2)": -6.9, "CCSD(T)": -7.8}, "spread_across_methods_in_powers_of_ten": 2.2, "in_ωB97M-V": {"set_by": "the saddle", "ΔH_kJ_per_mol": 101, "log10_of_the_prefactor_of_exp(−ΔH/RT)_per_s": 2.9}}, "400 °C": {"log10_of_the_rate_per_s": {"ωB97M-V": -4.9, "PBE0-D3(BJ)": -4.2, "r²SCAN-D4": -4.2, "ωB97M(2)": -5.4, "CCSD(T)": -6.1}, "spread_across_methods_in_powers_of_ten": 1.9, "in_ωB97M-V": {"set_by": "the saddle", "ΔH_kJ_per_mol": 102, "log10_of_the_prefactor_of_exp(−ΔH/RT)_per_s": 3.1}}}, "species": [{"species": "SiF4", "name": "silicon tetrafluoride", "formula": "F4Si", "spin": "singlet", "starts_relaxed": {"by the learned potential": 16, "by DFT, until clearly higher": 3}, "in_PBE0-D3(BJ)": {"bonds_to_the_centre": [{"ligand": "F", "count": 4, "distances_Å": {"Si–F": 1.561}, "bond_order": 0.7, "relaxed_force_constant_N_per_m": 631, "ligand's_intrinsic_charge_e": -0.54}], "angles_degrees": {"F–Si–F": [109]}, "centre's_charge_e": {"intrinsic": 2.17, "Bader": 3.35}, "dipole_moment_D": 0.0, "highest_filled_level_eV": -12.8, "orbital_gap_eV": 12.28, "zero_point_energy_kJ_per_mol": 33.0, "entropy_at_298_K_J_per_mol_K": 284, "strongest_harmonic_infrared_bands_[cm⁻¹,km/mol]": [[379, 132], [1026, 688]], "atoms_Å": "Si 0.000 0.000 0.000; F -0.203 -1.107 -1.082; F -1.383 0.619 0.378; F 0.654 -0.628 1.271; F 0.932 1.117 -0.567"}}, {"species": "NH3", "name": "ammonia", "formula": "H3N", "smiles": "N", "spin": "singlet"}, {"species": "SiF3(NH2)", "name": "aminotrifluorosilane", "formula": "H2F3NSi", "spin": "singlet", "starts_relaxed": {"by the learned potential": 24, "by DFT, until clearly higher": 3}, "in_PBE0-D3(BJ)": {"bonds_to_the_centre": [{"ligand": "F", "count": 3, "distances_Å": {"Si–F": 1.574}, "bond_order": 0.68, "relaxed_force_constant_N_per_m": 586, "ligand's_intrinsic_charge_e": -0.55}, {"ligand": "NH2", "count": 1, "distances_Å": {"Si–N": 1.672}, "bond_order": 0.91, "relaxed_force_constant_N_per_m": 495, "ligand's_intrinsic_charge_e": -0.35}], "angles_degrees": {"F–Si–F": [106, 110], "F–Si–N": [109, 110, 116]}, "centre's_charge_e": {"intrinsic": 2.01, "Bader": 3.3}, "dipole_moment_D": 2.81, "highest_filled_level_eV": -8.71, "orbital_gap_eV": 8.16, "zero_point_energy_kJ_per_mol": 92.9, "entropy_at_298_K_J_per_mol_K": 325, "strongest_harmonic_infrared_bands_[cm⁻¹,km/mol]": [[292, 160], [962, 208], [999, 237], [1010, 240], [1577, 78]], "atoms_Å": "Si 0.000 0.000 0.000; F 0.395 -1.449 -0.470; F -0.399 0.886 -1.238; F 1.322 0.638 0.579; N -1.290 -0.088 1.060; H -1.357 -0.803 1.763; H -1.872 0.706 1.259"}}, {"species": "HF", "name": "hydrogen fluoride", "formula": "HF", "smiles": "F", "spin": "singlet"}], "run_times": ["search over shapes, conformers and spins, with the learned potential OrbMol-v2, 4 runs (2 to 7 atoms): 10 to 24 s each on 4 vCPUs (AMD EPYC).", "PBE0-D3(BJ) relaxations and vibrations, in the DFT code, 4 runs (2 to 7 atoms): 4 to 51 s each on 4 vCPUs (AMD EPYC).", "single points in four functionals, with PBE0's charges and bond orders, in the DFT code, 5 runs (2 to 9 atoms): 9 to 27 s each on 4 vCPUs (AMD EPYC).", "CCSD(T) in a triple-zeta basis, and MP2 in a quadruple-zeta one, in the DFT code, 3 runs (5 to 9 atoms): 8 to 34 s each on 8 vCPUs (AMD EPYC).", "CCSD(T) in a triple-zeta basis, and MP2 in a quadruple-zeta one, in the DFT code, 2 runs (2 to 4 atoms): 3 s each on 4 vCPUs (AMD EPYC).", "search for the saddle point, with the learned potential OrbMol-v2 (9 atoms): 85 s on 4 vCPUs (AMD EPYC).", "PBE0-D3(BJ) saddle search and vibrations, in the DFT code (9 atoms): 67 s on 4 vCPUs (AMD EPYC)."]}